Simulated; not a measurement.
{"formula": "Cu5Te2S2", "space_group": "C2/m", "property": "optical response and colour of a metal", "method": {"name": "r²SCAN", "program": "dft", "known_error": "In our tests on 21 metals, its reflectance near 633 nm missed the measured one by 4 percentage points in the median, but by 19 to 28 in copper, TiN and AuAl₂, and in an earlier test by 38 in VN."}, "notes": ["The spectrum is that of independent particles, without local fields or spin–orbit coupling. The free electrons' damping isn't calculated, but taken as 0.1 eV. The transitions between bands are smeared by 0.1 eV, and their lifetimes, which would smooth peaks and dips, are left out.", "A reflectance is a flat surface's at normal incidence, and the colour is that of its mirror reflection in daylight. They and ε are means over polarisations. The film is free-standing and has that mean ε, and the sunlight is AM1.5G. The sphere is far smaller than the wavelength, and a value for a range is a mean over photon energy. The dip is the lowest clear local minimum from 390 to 750 nm, and its place is only rough.", "r²SCAN puts the filled d bands of Cu too high, so any transitions from them begin too low, in a true metal by some tenths of an eV.", "The lowest plasmon is taken as the first energy at which ε₁ rises through zero with an ε₂ under 2, or under 5 if that zero is sharp. The strongest peak of energy loss can lie far higher. Over 8 eV ε₁ often grazes zero, so the plasmon can be many eV wide, and another zero could have counted. Its energy hasn't been tested against measurement."], "values": {"unscreened_plasma_energy_of_free_electrons_eV": 2.36, "least_unscreened_plasma_energy_over_polarisations_eV": 1.42, "polarisation_of_plasmon_and_onset": "in the direction in which the crystal conducts best", "lowest_plasmon_eV": 16.95, "interband_onset_eV": null, "reflectance_percent": {"450 nm": 26, "550 nm": 31, "633 nm": 36, "650 nm": 36}, "permittivity_at_633_nm": {"ε1": -1.9, "ε2": 14}, "dip_in_reflectance": {"wavelength_nm": 410, "reflectance_percent": 25}, "interband_ε2": {"0.5 eV": 20, "0.75 eV": 17, "1 eV": 11, "1.25 eV": 7.1, "1.5 eV": 11, "2 eV": 12, "3 eV": 4.0, "5 eV": 9.6}, "plasmonic_quality_−ε1/ε2_at_633_nm": 0.14, "colour_CIELAB": {"L*": 63, "a*": 2, "b*": 8, "C*": 8}, "sunlight_absorbed_by_an_opaque_piece_percent": 61, "daylight_through_a_10_nm_film_percent": 55, "width_of_hyperbolic_range_eV": 0.29, "absorption_of_a_small_sphere_in_water_um2_per_um3": {"400 to 700 nm": 14, "700 to 1350 nm": 12}, "mean_interband_ε2_from_800_to_2500_nm": 13}, "structure": {"cell": {"a": 12.328, "b": 3.954, "c": 7.219, "beta": 93.15}, "sites": [["Cu", "2a", 0, 0, 0], ["Cu", "4i", 0.1856, 0, 0.4599], ["Cu", "4i", 0.3268, 0, 0.008], ["Te", "4i", 0.3989, 0, 0.3796], ["S", "4i", 0.1552, 0, 0.1456]], "relaxed_in": "r²SCAN", "starting_structure": "a calculated one from the Alexandria database"}, "ground_state": {"method": "r²SCAN", "program": "dft", "energy_above_hull_meV_per_atom": 43, "magnetic_order": "none"}, "notes_on_the_results": {"notes": ["The free electrons' plasma energy is 2.36 eV (3.3 along b, 2.0 at 38° from c and 1.4 at 41° from a). The plasmon is given for light polarised in the direction in which the crystal conducts best. That polarisation's ε₁ first rises through zero at 1.66 eV, but with an ε₂ of 3.5 that is too damped to count as a plasmon. With such a loss a zero counts only if its width is under a fifth of its energy, and this one's width is 1.06 eV. The lowest zero that is sharp, or has little loss, is the plasmon at 16.95 eV.", "Up to 8 eV, the mean ε₂ of the transitions between bands has local peaks of 17 at 1.8 eV and 10 at 4.5 eV. For light polarised in the direction in which the crystal conducts best, the ε₂ of the transitions between bands is already over 1 at 0.3 eV, the lowest energy that is looked at, so no onset is given. A clear window, in which it stays under 1 just above the plasmon, is looked for only where the plasmon lies under 5 eV.", "At 633 nm, by axis, ε is −11 + 33i at 38° from a, 1.7 + 2.7i along b and 3.9 + 5.3i at 35° from c. Depending on the polarisation, the reflectance runs from 15 to 68%, a contrast of 53 points.", "Between 0.5 and 5 eV, a small sphere of it in water absorbs with its most prominent peak at 1.40 eV, where its cross-section for each volume is 17 μm² per μm³ and ε is −2.8 + 3.9i for the polarisation that absorbs most. By 5 eV that cross-section has risen further, to 44. The sphere's plasmon needs ε₁ near −3.5 and a small ε₂.", "From 1.02 eV to 1.31 eV the crystal is hyperbolic: ε₁ is negative for one polarisation and positive for another, and in both larger in size than ε₂. The loss matters least at 1.16 eV, where ε is −8.2 + 6.1i along b and 17 + 12i at 38° from a. Its lower end is set by the positive ε₁, and just beyond it ε is 14 + 14i at 39° from a. Its upper end is set by the negative ε₁, and just beyond it ε is −4.3 + 4.3i along b."]}, "run_times": {"this_property": ["r²SCAN single point with independent-particle optics (9 atoms, 384 k-points, 121 bands, k·p interpolation between the k-points): 42 s on 16 vCPUs (AMD EPYC)."]}}